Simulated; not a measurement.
{"formula": "NbNi4Al3", "space_group": "R-3m", "property": "optical response and colour of a metal", "method": {"name": "r²SCAN", "program": "dft", "known_error": "In our tests on 21 metals, its reflectance near 633 nm missed the measured one by 4 percentage points in the median, but by 19 to 28 in copper, TiN and AuAl₂, and in an earlier test by 38 in VN."}, "notes": ["The spectrum is that of independent particles, without local fields or spin–orbit coupling. The free electrons' damping isn't calculated, but taken as 0.1 eV. The transitions between bands are smeared by 0.1 eV, and their lifetimes, which would smooth peaks and dips, are left out.", "A reflectance is a flat surface's at normal incidence, and the colour is that of its mirror reflection in daylight. They and ε are means over polarisations. The film is free-standing and has that mean ε, and the sunlight is AM1.5G. The sphere is far smaller than the wavelength, and a value for a range is a mean over photon energy.", "The lowest plasmon is taken as the first energy at which ε₁ rises through zero with an ε₂ under 2, or under 5 if that zero is sharp. The strongest peak of energy loss can lie far higher. Over 8 eV ε₁ often grazes zero, so the plasmon can be many eV wide, and another zero could have counted. Its energy hasn't been tested against measurement."], "structure": {"cell": {"a": 4.108, "c": 20.565}, "sites": [["Nb", "3a", 0, 0, 0], ["Ni", "6c", 0, 0, 0.1252], ["Ni", "6c", 0, 0, 0.38], ["Al", "3b", 0, 0, 0.5], ["Al", "6c", 0, 0, 0.2483]], "relaxed_in": "r²SCAN", "starting_structure": "a calculated one from the Alexandria database"}, "values": {"unscreened_plasma_energy_of_free_electrons_eV": 3.57, "least_unscreened_plasma_energy_over_polarisations_eV": 3.45, "polarisation_of_plasmon_and_onset": "none, as they are those of the mean ε", "lowest_plasmon_eV": 17.26, "interband_onset_eV": null, "reflectance_percent": {"450 nm": 49, "550 nm": 48, "633 nm": 48, "650 nm": 48}, "permittivity_at_633_nm": {"ε1": 4.1, "ε2": 18}, "interband_ε2": {"0.5 eV": 48, "0.75 eV": 39, "1 eV": 24, "1.25 eV": 27, "1.5 eV": 26, "2 eV": 19, "3 eV": 14, "5 eV": 10}, "colour_CIELAB": {"L*": 75, "a*": 1, "b*": 0, "C*": 1}, "sunlight_absorbed_by_an_opaque_piece_percent": 45, "daylight_through_a_10_nm_film_percent": 25, "width_of_hyperbolic_range_eV": 0.0, "absorption_of_a_small_sphere_in_water_um2_per_um3": {"400 to 700 nm": 14, "700 to 1350 nm": 5.5}, "mean_interband_ε2_from_800_to_2500_nm": 31}, "ground_state": {"method": "r²SCAN", "program": "dft", "energy_above_hull_meV_per_atom": 54, "magnetic_order": "none"}, "notes_on_the_results": {"notes": ["The free electrons' plasma energy is 3.57 eV (3.4 across c and 3.8 along c). The mean ε₁ first rises through zero at 1.05 eV, but with an ε₂ of 25 that is too damped to count as a plasmon. The lowest zero that is sharp, or has little loss, is the plasmon at 17.26 eV.", "The mean ε₂ of the transitions between bands is already over 1 at 0.3 eV, the lowest energy that is looked at, so no onset is given. A clear window, in which it stays under 1 just above the plasmon, is looked for only where the plasmon lies under 5 eV.", "At 633 nm, depending on the polarisation, it reflects 51% across c and 43% along c, a contrast of 9 points by the unrounded values.", "The absorption of a small sphere of it in water has no strong, clear peak between 0.5 and 5 eV, but rises to 51 μm² per μm³ by 5 eV. The sphere's plasmon needs ε₁ near −3.5 and a small ε₂.", "From 1.03 eV to 1.84 eV, ε₁ is negative for one polarisation and positive for another, and that is the widest of several such stretches. But to count as hyperbolic it has to be larger in size than ε₂ in both, and no such range is 0.05 eV wide. Within that stretch it comes nearest at 1.43 eV, where ε is 7.1 + 27i across c and −7.4 + 28i along c."]}, "run_times": {"this_property": ["r²SCAN single point with independent-particle optics (8 atoms, 784 k-points, 106 bands, k·p interpolation between the k-points): 2.3 min on 4 vCPUs (Intel Xeon)."]}}